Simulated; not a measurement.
{"formula": "Sc4AuGa3", "space_group": "P4/mmm", "property": "relaxed structure and formation energy", "method": {"name": "r²SCAN", "program": "dft", "known_error": "On alloys and other crystals with few anions or none in our tests, it missed measured formation enthalpies by 0.05 eV per atom and volumes by 1.5% on average. Its competing phases and elements may have used any of our builds. Put on one zero, their energies agreed within 0.13 meV per atom in nine of ten, but about one magnetic run in fifty ended in another state."}, "notes": ["A learned potential took the relaxation's first steps, and DFT finished it. No distortion of lower symmetry was looked for, except any that an order of spins or orbitals brings, so the crystal may be unstable against one.", "The values with spin–orbit coupling rest on a further run, with no atom moved. All the others leave it out.", "The hull is built from a list of measured and predicted phases of these elements, in the same method. Most of those were relaxed by a learned potential and then loosely by DFT, which in a few left the potential's cell as it was.", "In our tests the cohesive energies of 22 transition metals missed by 0.4 eV per atom on average, and a compound carries its elements' errors in proportion.", "The states at the Fermi level are averaged over about 0.1 eV.", "A label such as Sc1 counts that element's sites, in the structure's order.", "The formation energy is relative to hcp Sc (ferromagnetic in r²SCAN, unlike the real metal; the moments lower that metal by about 40 meV per Sc atom), fcc Au and α-Ga.", "Our list of phases has no other structure of this formula, so none was compared."], "values": {"formation_energy_eV_per_atom": -0.688, "energy_above_hull_meV_per_atom": 40, "cohesive_energy_eV_per_atom": 4.19, "band_gap_eV": 0.0, "states_at_fermi_level_per_eV_per_atom": 0.53, "unenhanced_sommerfeld_coefficient_mJ_per_K2_per_mol_of_atoms": 1.25, "density_g_per_cm3": 6.44, "volume_Å3_per_atom": 18.89, "magnetic_order": "none", "formation_energy_with_spin_orbit_eV_per_atom": -0.697, "band_gap_with_spin_orbit_eV": 0.0, "states_at_fermi_level_with_spin_orbit_per_eV_per_atom": 0.52, "dimensions_of_bonding": 3, "is_polar": false, "nearest_neighbours_Å": {"Sc–Ga": 2.89, "Sc–Au": 2.92}, "neighbours": {"Sc1": "4 Ga at 2.91 Å, 4 Au at 2.92 Å and 6 Sc (1 at 3.31, 1 at 3.36 and 4 at 3.38 Å)", "Sc2": "8 Ga (4 at 2.89 and 4 at 2.90 Å) and 6 Sc (1 at 3.29, 1 at 3.31 and 4 at 3.38 Å)", "Au": "8 Sc at 2.92 Å, 2 Ga at 3.35 Å and 4 Au at 3.38 Å", "Ga1": "8 Sc at 2.90 Å and 6 Ga (2 at 3.28 and 4 at 3.38 Å)", "Ga2": "8 Sc (4 at 2.89 and 4 at 2.91 Å), 5 Ga (1 at 3.28 and 4 at 3.38 Å) and 1 Au at 3.35 Å"}, "lowest_mixture_of_other_formulas": [{"formula": "ScGa", "space_group": "Cmcm", "share_of_atoms": 0.75, "formation_energy_eV_per_atom": -0.683, "structure_is_from": "the Materials Project"}, {"formula": "ScAu", "space_group": "Cmcm", "share_of_atoms": 0.25, "formation_energy_eV_per_atom": -0.86, "structure_is_by_analogy": true}], "energy_above_that_mixture_meV_per_atom": 40}, "structure": {"cell": {"a": 3.376, "c": 13.263}, "sites": [["Sc", "2g", 0, 0, 0.1267], ["Sc", "2g", 0, 0, 0.3761], ["Au", "1c", 0.5, 0.5, 0], ["Ga", "1d", 0.5, 0.5, 0.5], ["Ga", "2h", 0.5, 0.5, 0.2526]], "relaxed_in": "r²SCAN", "before_relaxation": {"source": "a calculated one from the Alexandria database", "space_group": "P4/mmm", "cell": {"a": 3.378, "c": 13.436}, "sites": [["Sc", "2g", 0, 0, 0.1269], ["Sc", "2g", 0, 0, 0.3765], ["Au", "1c", 0.5, 0.5, 0], ["Ga", "1d", 0.5, 0.5, 0.5], ["Ga", "2h", 0.5, 0.5, 0.2525]]}}, "notes_on_the_results": {"notes": ["The ScAu in the mixture lies 5 meV per atom below a measured form, which is in space group Pm-3m (COD 1510291).", "The relaxed crystal is itself among the listed phases, one from Alexandria.", "No lower state came from starting with parallel or opposed spins."]}, "run_times": {"relaxation_and_ground_state": ["The learned potential PET-MAD, first guess at the structure, which DFT may not use (8 atoms): 11 s on 4 vCPUs (Intel Xeon).", "r²SCAN single point, 11 runs: from 10 s (8 atoms, 256 k-points, light settings) to 32 s (16 atoms, 128 k-points, spin-polarised, light settings) on 4 vCPUs, summing to 3.7 min.", "r²SCAN relaxation (8 atoms, 256 k-points, 6 steps): 20 s on 4 vCPUs (AMD EPYC).", "r²SCAN single point with band energies (8 atoms, 288 k-points, bands at 162 k-points): 34 s on 4 vCPUs (Intel Xeon).", "r²SCAN single point with density of states (8 atoms, 144 k-points, 1,152-point k-mesh for the density of states): 17 s on 4 vCPUs (Intel Xeon).", "r²SCAN+SOC single point with density of states (8 atoms, 144 k-points, 1,152-point k-mesh for the density of states): 16 s on 16 vCPUs (AMD EPYC).", "Together these used 24 vCPU-minutes."]}}